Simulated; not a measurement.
{"formula": "Ti3AlC2", "space_group": "P6_3/mmc", "property": "sound speeds, the Debye temperature, and rough estimates of the thermal conductivity", "method": {"name": "Christoffel's equation for sound, starting from the crystal as relaxed in vdW-DF2", "program": "VASP 6.6.1", "run_in": "vdW-DF2", "by_quantity": ["Debye temperature, longitudinal speed of sound, transverse speed of sound: vdW-DF2, from the elastic constants"], "in_general": "The elastic constants, from strained cells in the ground state's own method, give the speeds and the Debye temperature. Cahill's model gives the conductivity of a glass, and Slack's formula a rough one for the crystal, with no scattering calculated and the anharmonicity guessed from Poisson's ratio. In our test on 51 measured crystals, with r²SCAN's elastic constants, Slack's was typically off by a factor of 2.6, either way. The ground state's own program gives the stresses. Our own scripts fit the elastic constants to them, and apply the published formulas."}, "values": {"longitudinal_sound_speed_of_a_polycrystal_in_km/s": 8.51, "shear_sound_speed_of_a_polycrystal_in_km/s": 5.32, "Debye_mean_of_the_sound_speeds_in_km/s": 5.85, "highest_sound_speed_in_any_direction_in_km/s": 8.82, "lowest_sound_speed_in_any_direction_in_km/s": 5.12, "acoustic_impedance_of_a_polycrystal_in_MRayl": 34.4, "Debye_temperature_from_the_elastic_constants_in_K": 735, "least_lattice_thermal_conductivity_at_300_K_by_Cahill's_model_in_W/(m_K)": 1.4, "lattice_thermal_conductivity_at_300_K_by_Slack's_formula_in_W/(m_K)": null}, "structure": {"cell": {"a": 3.131, "c": 18.831}, "sites": [["Ti", "2a", 0, 0, 0], ["Ti", "4f", "1/3", "2/3", 0.1277], ["Al", "2b", 0, 0, 0.25], ["C", "4f", "1/3", "2/3", 0.5702]], "relaxed_in": "vdW-DF2", "starting_structure": "a calculated one from the Materials Project"}, "notes_on_the_results": {"notes": ["Sound, from the elastic constants by VASP's vdW-DF2: in a polycrystal 8.51 km/s lengthwise and 5.32 in shear, from a bulk modulus of 141 GPa, a shear modulus of 114 GPa and a density of 4.04 g/cm³. Its acoustic impedance is 34.4 MRayl.", "The three waves' speeds in km/s are 8.82, 5.55 and 5.12 along a; 8.15, 5.12 and 5.12 along c. Over all directions they range from 5.12 to 8.82.", "Debye temperature: 735 K, from a mean speed of 5.85 km/s, which is over the single crystal's directions and weights the slowest waves most.", "Cahill's model gives 1.40 W/(m K) at 300 K for the conductivity that its lattice would have as a glass, which is roughly the least that it could have.", "In vdW-DF2 it is a metal, whose electrons carry and scatter heat, so Slack's estimate is left out."]}, "run_times": {"this_calculation": ["The learned potential PET-OMat, finite-difference Hessian to precondition DFT's relaxation, 4 runs (12 atoms): 5 s each on 4 vCPUs (AMD EPYC), summing to 20 s.", "VASP, vdW-DF2 relaxation in a fixed cell for the elastic constants, 4 runs (12 atoms, 972 k-points, 3 steps): 6.8 to 20 min each on 16 vCPUs (Intel Xeon), summing to 52 min.", "Together these used 14 vCPU-hours."]}}